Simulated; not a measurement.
{"formula": "KCo2PdCl8", "space_group": "P-1", "property": "band gap", "method": {"name": "HSE06, without phonons or spin–orbit coupling", "program": "dft", "known_error": "In our tests on 44 magnetic insulators of 3d metals, HSE06 missed the measured gap, mostly an edge of absorption, by 0.7 eV on average, and was usually too wide."}, "notes": ["The least direct gap is taken within one spin.", "HSE06's band edges were sought on its k-mesh, at points where the ground state's bands lie at or near their edges, and where its own levels pointed to a narrower gap. So a place that symmetry doesn't fix is usually taken from those bands, and is only rough.", "HSE06 can hold up moments and open a false gap in a compound that is really a metal, as many with one d electron or a mixed valence are.", "Coordinates of k are in the reciprocal axes of the conventional cell.", "The remaining notes are on the crystal's structure and ground state.", "r²SCAN+U+rVV10 can choose the wrong magnetic order, or give one to a crystal that really has none."], "caution": "The crystal's structure or ground state is in some doubt; see the notes after the results.", "structure": {"cell": {"a": 6.041, "b": 6.073, "c": 9.402, "alpha": 72.18, "beta": 74.41, "gamma": 61.88}, "sites": [["K", "1a", 0, 0, 0], ["Co", "2i", 0.2455, 0.2299, 0.2692], ["Pd", "1h", 0.5, 0.5, 0.5], ["Cl", "2i", 0.1342, 0.7883, 0.6669], ["Cl", "2i", 0.2204, 0.5705, 0.3414], ["Cl", "2i", 0.3293, 0.3178, 0.0209], ["Cl", "2i", 0.4221, 0.1512, 0.6526]], "relaxed_in": "r²SCAN+U+rVV10 (U = 2.3 eV on Co)", "starting_structure": "a calculated one from the Alexandria database"}, "values": {"band_gap_eV": 1.28, "gap_type": "indirect", "valence_top_at": "zone-boundary point k = (0, 0, 0.5)", "conduction_bottom_at": "zone-boundary point k = (0.5, 0.5, 0)", "least_direct_gap_eV": 1.45, "least_direct_gap_at": "near k = (0.35, 0.44, 0.51)", "sizes_of_the_largest_moments_within_atomic_spheres_μB": {"Co": 2.55, "Pd": 0.53}}, "ground_state": {"method": "r²SCAN+U+rVV10", "program": "dft", "energy_above_hull_meV_per_atom": 103, "band_gap_eV": 0.4, "magnetic_order": "ferrimagnetic", "kind_of_order_is_decided_in_this_method": false}, "notes_on_the_results": {"notes": ["Both edges belong to the minority spin.", "The remaining notes are on the crystal's structure and ground state.", "The crystal's relaxation began in space group R-3 with 12 atoms in the primitive cell, and didn't keep that symmetry.", "The magnetic order is undecided, since an order that lay near or below parallel spins in rougher runs has no final run on this structure."]}, "run_times": {"this_property": ["HSE06 single point with band energies (12 atoms, 32 k-points, bands at 2 k-points, spin-polarised): 94 s on 16 vCPUs (Intel Xeon)."]}}